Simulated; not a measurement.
{"subject": "In₂O₃ with S on 1.04% of the O sites (4.8×10²⁰ cm⁻³)", "series": ["Dopants on 1.04% of the O sites of In₂O₃ (4.8×10²⁰ cm⁻³)", "S on O in In₂O₃"], "host": {"name": "In₂O₃", "space_group": "Ia-3", "conventional_vectors_ang": {"a": [0.0, 0.0, -10.157], "b": [0.0, 10.157, 0.0], "c": [10.157, 0.0, 0.0]}, "about": "Its lattice was relaxed beforehand in our DFT code, with r²SCAN.", "conduction_edge_at": "Γ", "valence_edge_at": "0.19 of the way from Γ to H"}, "cell": {"about": "One neutral dopant in a periodic cell with the undoped lattice, so the dopants form an ordered array, all of them substitutional, with no pairs, clusters or compensating defects. It doesn't show whether so much can be dissolved, or how much of it would be active in a real sample. In particular, one neutral dopant can't form a negative DX centre by taking another's electron.", "formula": "In64O95S", "nearest_dopants_apart_ang": 14.4, "vectors_ang": [[0.0, 10.157, 10.157], [10.157, 0.0, 10.157], [10.157, 10.157, 0.0]]}, "structure": {"method": "r²SCAN in VASP 6.6.1 (our patched build), on a k-mesh of 3×3×3, through Γ, with our own optimiser. PBEsol first relaxed 6 starts with no symmetry in a cell of 80 atoms: the dopant on its site, with its neighbours moved out or in, with a bond broken in either of two ways, and shaken. r²SCAN then relaxed the lowest few there, each with the symmetry that it nearly had, and the best once more with no symmetry and a bond stretched. The lowest, and up to three others that might be lower at this concentration, were then relaxed in this cell. A form with less symmetry is taken only if it's lower by about 0.03 eV. In r²SCAN, a dopant whose valence differs from the replaced atom's began with a moment, and unless one is given lost it, or was lower without it. A hybrid's own relaxation, which wasn't run, might trap a carrier that this leaves free.", "site": "O site, beside 4 In", "point_group": "1", "keeps_the_site's_symmetry": true, "dopant's_move_ang": 0.23, "bonds_ang": ["In 2.353", "In 2.425", "In 2.441", "In 2.492"], "the_replaced_atom's_bonds_ang": ["In 2.135", "In 2.183", "In 2.205", "In 2.228"], "atoms_near_the_dopant_ang": ["S 0.000 0.000 0.000", "In -0.964 1.063 1.865", "In -0.867 -1.755 -1.433", "In 1.858 0.654 -1.442", "In 1.381 -1.625 1.289", "O -1.890 2.130 0.144", "O 0.520 -0.662 -2.798", "O 0.555 -0.252 2.929", "O 2.935 -0.657 0.124", "O 0.574 -2.983 -0.331", "O 0.606 2.145 -2.304", "O -2.296 -0.302 -2.302", "O -2.234 -0.631 2.446", "O -2.204 -2.606 0.124", "O 2.849 2.145 -0.322", "O 0.483 2.564 2.458", "In -0.843 0.910 -3.491", "In -0.841 3.446 -1.254", "In -3.362 1.258 -1.253", "O 0.124 -3.027 2.460"]}, "lattice_strain": {"method": "r²SCAN in VASP 6.6.1 (our patched build): the doped cell's stress, less the undoped cell's and corrected for the plane waves' cutoff and the forces left on its atoms, over the host's stiffness. This is the strain that would free the cell, to first order, averaged over the dopant's orientations. It includes the free carriers' own effect. The bands below are at the undoped lattice, and the gap's further change is the undoped host's under this strain, in r²SCAN.", "known_error": "Against measured lattices, for 17 dopants in Si, Ge, diamond, GaAs, GaSb and two oxides, the median error in the strain over the dopants' density was 0.25 Å³, or 9%, with every sign right, which passed our check. In those oxides, Nb's in SrTiO₃ was 1% too large, and Sn's in In₂O₃ 37% too small. It has no layered host.", "mean_linear_strain_percent": 0.221, "linear_strain_over_the_dopants'_density_ang3": 4.63, "gap's_further_change_eV": -0.038}, "bands": {"method": "Each method is a self-consistent run in VASP 6.6.1 (our patched build) on the structure above, with a Gaussian smearing of 0.08 eV and no spin–orbit coupling. Our own script unfolds its orbitals by projecting them on the host's Bloch states. A doped cell's band edge is where most of the weight of the host's edge state has gone, so the dopant's own states may lie in the gap beyond it. Where the dopant splits degenerate states, an edge or valley is the mean of those that fold onto one k-point of the cell. Changes are from the same cell with no dopant, and an edge's own shift is against the mean potential at the cores of the host's atoms beyond the dopant's neighbours. A share on an atom is that of the weight within all the atoms' spheres. Carriers count as free where over half of their orbital (or 35%, if that gives a whole number of them) lies on the host's few states nearest the edge, or nearly all on its nearest dozen, and the edge itself holds some. Two filled orbitals that share one such state evenly count as one. The plane waves reach 430 eV, with the PAW files In_d_GW, O_GW and S_GW. The array folds host states near the conduction edge onto each other, and the dopant's self-consistent potential mixes them. The scattering potential is the root-mean-square matrix element between those that first become nearly level, about 0.99 eV from the edge and 0.54 Å⁻¹ apart, times the cell's volume. Where a second band is nearly level at the same wavevector, the mean includes the element with it too, which may be zero by symmetry. In the Born approximation the rate of scattering between them goes as its square. It isn't a mobility, and says nothing of scattering between other states. It's left out where the dopant mixes them strongly with further levels. Levels are from the doped cell's valence edge, and their ranges are over the k-points that were run. The dopant's own are the states with over a quarter of their weight on it, within the energies that were looked at.", "known_error": "For 11 isovalent dopants in tetrahedral hosts and In₂O₃, HSE06's change of gap, with the lattice free, always had the measured sign, and a median error of 0.02 eV, or 18% (15 to 34% in the meta-GGAs). It missed our check on the differences between one host's dopants. In our tests on F in ZnO and Al in Si, a cutoff of 620 eV with finer grids moved the meta-GGAs' change of gap, Fermi level and mass by at most 1%. For Al in 54 atoms of Si, a finer k-mesh moved HSE06's by 3%, 1% and under 1%. The array's shape matters. For 147 dopants in two shapes of cell, scaled to one concentration, r²SCAN's change of gap differed by a median of 0.012 eV (28% of it), and for one in ten by over 0.04 eV, or more than its own size. ", "r²SCAN, a meta-GGA": {"k_mesh": "3×3×3, through Γ", "spin": "It was run without spin.", "outcome": "It gives no free carriers.", "undoped_gap_eV": 1.647, "gap_change_eV": 0.051, "conduction_edge": {"shift_eV": 0.043, "weight_kept_percent": 99, "on_the_dopant_percent": 0.6}, "valence_edge": {"shift_eV": -0.007, "weight_kept_percent": 95, "on_the_dopant_percent": 1.5}, "gap_between_the_cell's_filled_and_empty_bands_at_the_k_points_run_eV": 1.291, "conduction_band_at_the_level_that_one_electron_for_each_dopant_would_reach": {"slope_over_the_undoped_band's": 1.0, "with_only_the_seven_nearest_put_down_to_the_array": 1.0, "with_the_array's_own_slowing": 1.0, "weight_kept_percent": 99, "on_the_dopant_percent": 0.6, "mostly_in_its_shell": "s", "on_the_replaced_atom_when_undoped_percent": 0.4}, "scattering_potential_for_electrons_eV_ang3": 19.0, "impurity_bands_in_the_gap": [{"mean_eV": 0.31, "range_eV": [0.21, 0.41], "filled_percent": 100, "on_the_dopant_percent": 23, "on_its_neighbours_percent": 7, "can_hold_electrons": 4}], "energies_looked_at_eV": [-1.2, 5.2], "notes": ["The cell's own gap is narrower than that between these edges, since other states lie between them."]}, "TASK, a meta-GGA made for band gaps": {"k_mesh": "3×3×3, through Γ", "spin": "It was run without spin.", "outcome": "It gives no free carriers.", "undoped_gap_eV": 2.666, "gap_change_eV": 0.046, "conduction_edge": {"shift_eV": 0.04, "weight_kept_percent": 99, "on_the_dopant_percent": 0.6}, "valence_edge": {"shift_eV": -0.006, "weight_kept_percent": 95, "on_the_dopant_percent": 2.1, "split_between": [{"shift_eV": -0.017, "weight_percent": 86}, {"shift_eV": 0.039, "weight_percent": 8}]}, "gap_between_the_cell's_filled_and_empty_bands_at_the_k_points_run_eV": 2.272, "conduction_band_at_the_level_that_one_electron_for_each_dopant_would_reach": {"slope_over_the_undoped_band's": 1.0, "with_only_the_seven_nearest_put_down_to_the_array": 1.0, "with_the_array's_own_slowing": 1.0, "weight_kept_percent": 99, "on_the_dopant_percent": 0.6, "mostly_in_its_shell": "s", "on_the_replaced_atom_when_undoped_percent": 0.4}, "scattering_potential_for_electrons_eV_ang3": 21.0, "impurity_bands_in_the_gap": [{"mean_eV": 0.34, "range_eV": [0.24, 0.44], "filled_percent": 100, "on_the_dopant_percent": 23, "on_its_neighbours_percent": 7, "can_hold_electrons": 4}], "dopant's_own_levels": [{"shell": "p", "lies": "in the gap", "mean_eV": 0.43, "range_eV": [0.42, 0.44], "filled_percent": 100, "on_the_dopant_percent": 25}], "energies_looked_at_eV": [-1.1, 6.2], "notes": ["The cell's own gap is narrower than that between these edges, since other states lie between them."]}, "LAK, a meta-GGA made for gaps and bonding": {"k_mesh": "3×3×3, through Γ", "spin": "It was run without spin.", "outcome": "It gives no free carriers.", "undoped_gap_eV": 1.917, "gap_change_eV": 0.053, "conduction_edge": {"shift_eV": 0.046, "weight_kept_percent": 99, "on_the_dopant_percent": 0.6}, "valence_edge": {"shift_eV": -0.007, "weight_kept_percent": 95, "on_the_dopant_percent": 2.1}, "gap_between_the_cell's_filled_and_empty_bands_at_the_k_points_run_eV": 1.583, "conduction_band_at_the_level_that_one_electron_for_each_dopant_would_reach": {"slope_over_the_undoped_band's": 1.0, "with_only_the_seven_nearest_put_down_to_the_array": 1.0, "with_the_array's_own_slowing": 0.99, "weight_kept_percent": 99, "on_the_dopant_percent": 0.6, "mostly_in_its_shell": "s", "on_the_replaced_atom_when_undoped_percent": 0.4}, "scattering_potential_for_electrons_eV_ang3": 24.0, "impurity_bands_in_the_gap": [{"mean_eV": 0.29, "range_eV": [0.2, 0.39], "filled_percent": 100, "on_the_dopant_percent": 22, "on_its_neighbours_percent": 7, "can_hold_electrons": 4}], "energies_looked_at_eV": [-1.2, 5.5], "notes": ["The cell's own gap is narrower than that between these edges, since other states lie between them."]}, "no_result": {"HSE06": "It wasn't run in this cell."}, "agreement": "The methods agree on the number of free carriers. At the undoped lattice the gap widens in r²SCAN, TASK and LAK."}, "run_times": ["PBEsol relaxation of a doped cell in VASP, 6 runs (80 atoms): 331 to 527 s each on 8 vCPUs (AMD EPYC).", "r²SCAN relaxation of a doped cell in VASP, 4 runs (80 to 160 atoms): 4,344 to 26,760 s each on 32 vCPUs (AMD EPYC).", "r²SCAN bands of the doped cell in VASP (160 atoms): 12,946 s on 32 vCPUs (Intel Xeon).", "r²SCAN bands of the undoped cell in VASP (160 atoms): 5,321 s on 32 vCPUs (Intel Xeon).", "TASK bands of the doped cell in VASP (160 atoms): 19,420 s on 32 vCPUs (AMD EPYC).", "TASK bands of the undoped cell in VASP (160 atoms): 5,901 s on 32 vCPUs (AMD EPYC).", "LAK bands of the doped cell in VASP (160 atoms): 16,276 s on 32 vCPUs (AMD EPYC).", "LAK bands of the undoped cell in VASP (160 atoms): 6,269 s on 32 vCPUs (AMD EPYC).", "r²SCAN stress of the doped cell in VASP (160 atoms): 24,373 s on 32 vCPUs (AMD EPYC).", "r²SCAN stress of the undoped cell in VASP (160 atoms): 5,708 s on 32 vCPUs (Intel Xeon)."]}